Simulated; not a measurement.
{"formula": "RbBr", "space_group": "Fm-3m", "property": "relaxed structure and ground state", "method": {"name": "optB86b-vdW", "program": "VASP 6.6.1", "in_general": "The crystal is relaxed with density functional theory in VASP, a plane-wave PAW code, using optB86b-vdW, a nonlocal van der Waals functional, with spin. DFT starts from a learned potential's guess (PET-MAD or PET-OMat) where that lies near the starting structure, and from the starting structure too where the guess goes far. A few collinear magnetic orders are tried wherever a moment survives, and the relaxation keeps the starting symmetry unless such an order lowers it. All this is at 0 K, for perfectly ordered crystals, without zero-point energy, spin–orbit coupling or a Hubbard U. VASP gives the energies, forces and stresses, and our own optimiser moves the atoms and the cell, with the stress corrected for the finite cutoff."}, "values": {"volume_Å3_per_atom": 40.34, "density_g_per_cm3": 3.4, "formation_energy_eV_per_atom": -1.819, "band_gap_eV": 4.25, "least_direct_gap_eV": 4.25, "magnetic_order": "none"}, "structure": {"cell": {"a": 6.859}, "sites": [["Rb", "4a", 0, 0, 0], ["Br", "4b", 0.5, 0.5, 0.5]], "relaxed_in": "optB86b-vdW", "starting_structure": "a measured one from the Crystallography Open Database", "before_relaxation": {"space_group": "Fm-3m", "cell": {"a": 6.877}, "sites": [["Rb", "4a", 0, 0, 0], ["Br", "4b", 0.5, 0.5, 0.5]]}}, "measured": ["Measured at an unlisted temperature: a = 6.877 Å (source paper unknown; COD 9009737). That cell is probably in the old kX units, and so may be 0.2% too short. The relaxed volume is 0.8% smaller.", "That cell is probably in kX units, and so 0.2% too short, which makes its volume 0.6% too small."], "notes_on_the_results": {"notes": ["Relaxed RbBr: space group Fm-3m, 2 atoms in the primitive cell, 40.34 Å³ per atom, 3.40 g/cm³", "Neighbours: Rb has 6 Br at 3.43 Å [RbBr₆ octahedron]. Br has 6 Rb at 3.43 Å.", "Formation energy: −1.819 eV per atom, from bcc Rb (space group Im-3m) and solid Br₂ (space group Cmce).", "Magnetism: no moments survive from a start with parallel spins.", "Band gap (optB86b-vdW): 4.25 eV, direct, at Γ."]}, "run_times": {"this_calculation": ["VASP, optB86b-vdW single point (2 atoms, 4×4×4 k-mesh, spin-polarised, light settings): 14 s on 16 vCPUs (AMD EPYC).", "The learned potential PET-OMat, finite-difference Hessian to precondition DFT's relaxation, 2 runs (2 atoms): 8 to 9 s each on 4 vCPUs (AMD EPYC).", "VASP, optB86b-vdW relaxation, 2 runs (2 atoms): 37 s (4×4×4 k-mesh, 4 steps) and 2.1 min (6×6×6 k-mesh, 3 steps) on 16 vCPUs (AMD EPYC).", "VASP, optB86b-vdW single point with band energies (2 atoms, 5×5×5 k-mesh, bands at 49 k-points): 25 s on 16 vCPUs (AMD EPYC).", "Together these used 55 vCPU-minutes."]}}